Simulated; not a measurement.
{"property": "capture of carriers at a defect's level", "host": "silicon", "formula": "Si", "space_group": "Fd-3m", "defect": "Al on a site of Si next to an interstitial Ni", "symbol": "Al_Si–Ni_i", "level": "(0/-1)", "series": ["Capture at the levels of Al_Si–Ni_i in silicon", "Capture at the (0/-1) level of Al_Si in silicon, alone and with a neighbouring defect", "Capture at the (0/-1) level of Ni_i in silicon, alone and with a neighbouring defect"], "method": "Every value is calculated by DFT, and not measured, in our plane-wave PAW DFT code. Each is under its method's name: the screened hybrid HSE06; DD-r²SCAN, which is r²SCAN with a share of 1/ε∞ = 0.089 of unscreened exact exchange; the middle-range hybrid HISS; or plain r²SCAN, whose gap is too narrow. The cell has 216 sites, on r²SCAN's lattice, with a shifted 2×2×2 k-mesh and smooth cutoffs centred on 360 eV (HSE06 and HISS) and 480 eV (DD-r²SCAN and r²SCAN). Each charge's start came from a search of many sites, shapes and spins in r²SCAN and HSE06, on an earlier build. HSE06 relaxed those starts. To find two states that a downhill path joins, one charge's structure is then given the other charge and relaxed. Each method relaxed both states at those spins, and followed each along the line through the minima, with closed shells kept unpolarised. Lower electronic states were searched for at both minima's structures, and not at the other points. The points take a looser SCF tolerance than the default, which moved a test's energy by under 0.2 meV. Where the carrier leaves its orbital on the defect, the difference of the two curves is extended as a straight line. Levels have Kumagai and Oba's correction (Phys. Rev. B 89, 195205), and count from that method's own band edges. Cross-sections follow Alkauskas, Yan and Van de Walle (Phys. Rev. B 90, 075202), on each method's anharmonic curves. All take HSE06's electron–phonon coupling with the bands within 26 meV of the edge, uncorrected for the cell's charge, and a point charge's Sommerfeld factor at HSE06's harmonic mean mass. That analysis is by our own code. There is no spin–orbit coupling, dispersion term, vibrational entropy or narrowing of the gap by vibrations.", "lab_check": {"result": "This kind missed most of the marks that were set before it was compared with measurements. Only its levels passed. The figures are HSE06's, mostly for Si, Ge and GaN, and no gate oxide or silicon nitride was checked.", "levels": "Passed in HSE06 and DD-r²SCAN, and missed in the other two. 55 of 57 were found, and missed by 0.13 eV on average (10% of the gap), and by up to 0.67. DD-r²SCAN's missed by 0.13, HISS's by 0.18 and r²SCAN's by 0.28. Differences within a host missed by 0.14 eV, which is 90% of their mean size, though those over 0.2 eV had the right sign in 93% of pairs. The only three in oxides (Ga₂O₃ and ZnO) were all about 0.4 eV too shallow (34 to 71% of their depth). HSE06's gaps of GaN and AlN are 8% too narrow, and the other hybrids' 5 to 16% too wide. Oxides' gaps may be further off.", "relaxation_energies": "Missed. 20 were too large by 0.17 eV on average (53% of the measured mean), as an offset and not a factor, and the other hybrids' were larger still. In GaN about 0.07 eV of that comes from how the measured ones are defined. Changes within a host were good to 28%, and those over 0.1 eV had the right sign in 96% of pairs. Ten phonon energies were 37% too low, largely as they leave out the ions beyond the cell.", "light": "Missed. All 16 energies were too low, by 0.45 eV on average (17%; DD-r²SCAN's missed by 12% and HISS's by 11%) and by up to 1.3 in ZnO, though changes over 0.2 eV within a host all had the right sign. Ten widths in GaN were within 11% on average, but their order was unreliable.", "cross_sections": "Missed badly. 30 of 44 got a value. The 16 that release under three times their relaxation energy were off by a median factor of 10, and by up to 10⁵. The other 14 were off by a median factor of about 6,000, and by up to 10¹⁰ or more, nearly all too low, as were all 7 at attractive centres.", "barriers": "Missed. The cross-sections' own had a value for only 11, which missed by 0.02 eV on average, or as much as their size. Of the 16 classical barriers on the curves, 8 were under 0.1 eV, and the rest were 0.12 to 2.3 eV. So a high barrier or a small cross-section here doesn't show that the real capture is slow."}, "known_error": "A random sample, of 69 levels of 25 defects, was repeated in HSE06 in a cell about twice as large, at one k-point. In gaps over 2 eV the levels moved by 0.3% of the gap on average, the relaxation energies by 1.5% of their mean and the barriers by 5% of theirs. In narrower gaps those were 1.3%, 7% and 27%, the last mostly in a few cases. Cross-sections typically moved under twofold, but at worst by over 10⁵ (in Ge). By the later, fuller set of those repeats, about one in nine distances between the minima, and one in seven Huang–Rhys factors, moved by 10% or more. Searching 26 crossings in all coordinates changed their barriers by about 20% of their mean, and lowered 5 by over 0.1 eV. In a small cell, VASP's HSE06 repeated 172 sums of the two relaxation energies to 0.3% of their mean in the wider gaps, and to 0.5% in the narrower. In one more it ended in another electronic state, and was 55% higher. A barrier that rests on an extended curve is rough. Searching 61 defects again, with three times the random moves, found a lower state at 7 of their 183 stable charges (4%).", "definitions": "Q is the mass-weighted distance along the straight line from the higher charge's minimum (x = 0) to the lower's (x = 1). A charge's relaxation energy is its energy at the other's structure above its own minimum. Its phonon energy is from the cell's curvature along Q about that minimum, and its Huang–Rhys factor counts the phonons in its relaxation. A barrier on the curves is the least classical energy at which the two states meet, with the carrier at its band's edge. Tunnelling or a crossing off the line can make a real activation energy far lower, and a repulsive centre's field adds to it. Marcus's is (released − λ)²/4λ, for the mean relaxation energy λ, where the two are within twofold. A capture is inverted if it releases more than the final charge's relaxation energy. Light's energies are vertical ones, between the level and that band's edge. They're given where they lie in the gap and both charges keep the carrier on the defect, and don't show that it glows. A width is at half height, for a Gaussian. It takes one vibration along the line for all those in the cell, and so is narrower than they would give wherever soft and stiff ones both take part. A cross-section is for direct capture by many phonons alone, into one final structure, and is the coefficient over √(3kT/m), with the density-of-states mass. It leaves out capture through excited or hydrogen-like states, other vibrations, Auger capture and light, so a real one can be far larger. The carrier is taken to be in its band, though many oxides trap holes by themselves. A host's atom between the sites, with an empty site beside it, has sometimes just swung aside by about 1 Å, with its bonds whole. A small v is a vacancy.", "notes_with_values_in_HSE06_unless_they_name_another_method": ["Some of these results are doubtful; see the notes after them."], "band_gap_eV": {"HSE06": 1.14, "DD-r²SCAN": 1.15, "HISS": 1.42, "r²SCAN": 0.77}, "level_above_valence_band_eV": {"HSE06": 0.72, "DD-r²SCAN": 0.63, "HISS": 1.0, "r²SCAN": 0.4}, "distance_between_the_minima_u½Å": {"HSE06": 2.72, "DD-r²SCAN": 2.73, "HISS": 2.07, "r²SCAN": 3.01}, "longest_move_of_an_atom_Å": {"HSE06": 0.33, "DD-r²SCAN": 0.33, "HISS": 0.24, "r²SCAN": 0.37}, "states": [{"charge": 0, "net_spin_μB": 1, "structure_in_HSE06": "One Ni lies between the sites, with 5 Si at 2.31 to 2.38 Å and 1 Al at 2.36 Å. One Al lies on a 4-fold site of Si, with 1 Ni at 2.36 Å and 4 Si at 2.39 to 2.56 Å. Those two atoms are 2.36 Å apart.", "relaxation_energy_eV": {"HSE06": 0.12, "DD-r²SCAN": 0.11, "HISS": 0.13, "r²SCAN": 0.09}, "phonon_energy_meV": {"HSE06": 12, "DD-r²SCAN": 12, "HISS": 16, "r²SCAN": 10}, "Huang_Rhys_factor": {"HSE06": 9.8, "DD-r²SCAN": 9.3, "HISS": 8.3, "r²SCAN": 8.8}}, {"charge": -1, "net_spin_μB": 0, "structure_in_HSE06": "One Ni lies between the sites, with 5 Si at 2.28 to 2.37 Å and 1 Al at 2.39 Å. One Al lies on a 4-fold site of Si, with 4 Si at 2.38 to 2.48 Å and 1 Ni at 2.39 Å. Those two atoms are 2.39 Å apart.", "relaxation_energy_eV": {"HSE06": 0.11, "DD-r²SCAN": 0.1, "HISS": 0.13, "r²SCAN": 0.09}, "phonon_energy_meV": {"HSE06": 12, "DD-r²SCAN": 12, "HISS": 16, "r²SCAN": 11}, "Huang_Rhys_factor": {"HSE06": 9.5, "DD-r²SCAN": 8.9, "HISS": 8.0, "r²SCAN": 8.7}}], "electron_capture": {"reaction": "Al_Si–Ni_i(0) + e⁻ → Al_Si–Ni_i(-1)", "centre": "neutral", "energy_released_eV": {"HSE06": 0.42, "DD-r²SCAN": 0.52, "HISS": 0.43, "r²SCAN": 0.38}, "barrier_on_the_curves_eV": {"HSE06": 0.46, "DD-r²SCAN": "not found, as the level stops moving", "HISS": 0.21, "r²SCAN": "not found, as the level stops moving"}, "Marcus's_barrier_eV": {"HSE06": 0.2, "DD-r²SCAN": 0.4, "HISS": 0.16, "r²SCAN": 0.22}, "emitted_light_eV": {"HSE06": 0.31, "DD-r²SCAN": 0.42, "HISS": 0.3, "r²SCAN": 0.28}, "its_width_at_0_K_eV": {"HSE06": 0.08, "DD-r²SCAN": 0.07, "HISS": 0.1, "r²SCAN": 0.06}, "absorbed_light_that_frees_the_carrier_eV": {"HSE06": 0.55, "DD-r²SCAN": 0.63, "HISS": 0.56, "r²SCAN": 0.47}, "doubts_on_the_cross_section": "In HSE06 the capture releases over three times its relaxation energy, where one vibration gives far too little, and other routes usually take over. With the coupling at Al_Si–Ni_i(0) instead, HSE06 gives 2.6e-19 cm².", "direct_multiphonon_cross_section_at_300_K_cm²": {"HSE06": 5.5e-21, "HISS": 9.7e-19}, "its_range_among_the_hybrids_in_decades": 2.2, "in_HSE06": {"coupling_eV_per_u½Å": 0.0021, "coupling_taken_at": "Al_Si–Ni_i(-1)", "Sommerfeld_factor_at_300_K": 1.0, "coefficient_at_300_K_cm³_per_s": 1.1e-13, "cross_section_cm²": {"150 K": 2.1e-23, "450 K": 1.1e-19}, "its_activation_energy_near_300_K_eV": 0.2}}, "hole_capture": {"reaction": "Al_Si–Ni_i(-1) + h⁺ → Al_Si–Ni_i(0)", "centre": "attractive", "energy_released_eV": {"HSE06": 0.72, "DD-r²SCAN": 0.63, "HISS": 1.0, "r²SCAN": 0.4}, "barrier_rests_on_an_extended_curve_in": "HSE06, DD-r²SCAN, HISS and r²SCAN", "barrier_on_the_curves_eV": {"HSE06": "0.7 to 2.0, by where the extension begins", "DD-r²SCAN": "0.6 to 1.5, by where the extension begins", "HISS": "1.4 to over 2.5, by where the extension begins", "r²SCAN": "0.3 to 0.7, by where the extension begins"}, "Marcus's_barrier_eV": {"HSE06": 0.77, "DD-r²SCAN": 0.63, "HISS": 1.41, "r²SCAN": 0.26}, "emitted_light_eV": {"HSE06": 0.59, "DD-r²SCAN": 0.52, "HISS": 0.86, "r²SCAN": 0.31}, "its_width_at_0_K_eV": {"HSE06": 0.09, "DD-r²SCAN": 0.08, "HISS": 0.11, "r²SCAN": 0.06}, "absorbed_light_that_frees_the_carrier_eV": {"HSE06": 0.83, "DD-r²SCAN": 0.73, "HISS": 1.13, "r²SCAN": 0.49}, "no_cross_section": "The curves give none."}, "agreement_between_methods": {"the_level_lies": {"in the gap's upper half": "HSE06, DD-r²SCAN, HISS and r²SCAN"}, "the_electron's_capture_is": {"inverted": "HSE06, DD-r²SCAN, HISS and r²SCAN"}, "the_hole's_capture_is": {"inverted": "HSE06, DD-r²SCAN, HISS and r²SCAN"}, "range_of_λ_among_the_hybrids_as_percent_of_its_mean": 21}, "atoms_in_HSE06": {"orbital_that_takes_the_carrier": "By Löwdin's projections at x = 0.5 and one k-point, which can make like atoms differ, it has 38% on Ni1 (mostly d), 10% on Al1 (mostly p), 9% on Si3 (mostly p), 8% on Si1 (mostly p) and 8% on Si2 (mostly p), and 7% on the half of the atoms that is furthest from the defect.", "bonds_and_near_distances_that_change_most_Å_from_0_to_-1": ["Si4–Ni1 2.381 → 2.282", "Si5–Ni1 2.381 → 2.282", "Si2–Al1 2.560 → 2.478", "Si1–Al1 2.560 → 2.478", "Si2–Ni1 2.314 → 2.368", "Si1–Ni1 2.314 → 2.368"], "columns": "atom | place at x = 0, in Å from the defect's middle | move to x = 1, in Å | moments at x = 0 and 1, in μB", "nearest_atoms": ["Al1 | 1.10 0.31 -0.31 | -0.02 0.03 -0.03 | 0.08 0.00", "Ni1 | -1.10 -0.31 0.31 | 0.13 -0.22 0.22 | 0.51 0.00", "Si1 | -0.45 1.75 1.13 | 0.03 -0.05 -0.04 | 0.06 0.00", "Si2 | -0.45 -1.13 -1.75 | 0.04 0.04 0.05 | 0.06 0.00", "Si3 | -3.16 -1.06 1.06 | 0.02 0.01 -0.01 | 0.05 0.00", "Si4 | -1.75 0.33 2.51 | -0.01 0.00 -0.02 | 0.00 0.00", "Si5 | -1.75 -2.51 -0.33 | -0.01 0.02 0.00 | 0.00 0.00", "Si6 | 2.39 1.73 -1.73 | 0.01 0.01 -0.01 | 0.01 0.00", "Si7 | 2.41 -1.11 1.11 | -0.02 0.02 -0.02 | 0.00 0.00"]}, "curves_in_HSE06": {"columns": "x | Q in u½Å | the cell's energy in eV above its own minimum, of Al_Si–Ni_i(0) | of Al_Si–Ni_i(-1). Brackets mark a point that the curve leaves out, as one charge's electrons are changing their state there or before it, and a dash one that wasn't obtained.", "points": ["-3.62 | -9.84 | 1.776 | (2.195)", "-2.71 | -7.38 | 1.063 | (1.546)", "-1.81 | -4.92 | 0.501 | 0.933", "-0.90 | -2.46 | 0.122 | 0.418", "0.00 | 0.00 | 0.000 | 0.112", "0.25 | 0.68 | 0.008 | 0.064", "0.50 | 1.36 | 0.032 | 0.029", "0.75 | 2.04 | 0.070 | 0.007", "1.00 | 2.72 | 0.122 | 0.000", "1.90 | 5.18 | (0.409) | 0.106", "2.81 | 7.64 | (0.675) | 0.406", "3.71 | 10.10 | – | 0.836", "4.62 | 12.55 | – | 1.606"]}, "host_crystal": {"primitive_cell_Å": ["0.0000 2.7221 -2.7221", "-2.7221 -2.7221 0.0000", "0.0000 2.7221 2.7221"], "supercell_matrix": [[-3, -6, -3], [-3, 0, 3], [-3, 0, -3]], "nearest_image_Å": 16.3, "means_over_directions_in_HSE06": {"optical_permittivity": 11.22, "static_permittivity": 11.2}, "masses_of_one_band_and_valley_in_HSE06": {"electron": {"density_of_states": 0.32, "harmonic_mean": 0.26}, "hole": {"density_of_states": 0.57, "harmonic_mean": 0.22}}}, "notes_on_the_results": {"notes_with_values_in_HSE06_unless_they_name_another_method": ["In HSE06, DD-r²SCAN, HISS and r²SCAN the range of the hole's barrier includes an extension from a point at which two orbitals seem to mix, which tends to be too high.", "In DD-r²SCAN and r²SCAN the level stops moving along the line before it reaches the conduction band. An excited state, which an extended curve may follow, or other motions could still take it there, so this doesn't show that electrons are captured slowly."]}, "run_times": ["HSE06 relaxation and search for lower electronic states in our DFT code, 3 runs (217 atoms): 36 to 44 s each on one H100.", "HSE06 in our DFT code: both charges' relaxations, the points of both curves, and the searches for lower electronic states (217 atoms): 386 s on one H100.", "HSE06 relaxation of the perfect supercell, and band edges in the primitive cell, in our DFT code (216 atoms): 15 s on one H200.", "HSE06 electron–phonon couplings with the band edges in our DFT code (217 atoms): 344 s on one H100.", "DD-r²SCAN in our DFT code: both charges' relaxations, the points of both curves, and the searches for lower electronic states (217 atoms): 703 s on one H100.", "DD-r²SCAN relaxation of the perfect supercell, and band edges in the primitive cell, in our DFT code (216 atoms): 21 s on one H100.", "HISS in our DFT code: both charges' relaxations, the points of both curves, and the searches for lower electronic states (217 atoms): 463 s on one H100.", "HISS relaxation of the perfect supercell, and band edges in the primitive cell, in our DFT code (216 atoms): 27 s on one H200.", "r²SCAN in our DFT code: both charges' relaxations, the points of both curves, and the searches for lower electronic states (217 atoms): 4,080 s on 32 vCPUs (AMD EPYC 9755).", "r²SCAN relaxation of the perfect supercell, and band edges in the primitive cell, in our DFT code (216 atoms): 62 s on 32 vCPUs (AMD EPYC)."]}